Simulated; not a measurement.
{"formula": "Ag2RhF5", "space_group": "Cmcm", "property": "surface energy and band edges", "of": {"face": "(0 1 0)", "termination": "2 F, with 2 Ag at 0.98 Å beneath it as cut"}, "method": {"name": "r²SCAN on a slab, with HSE06 for the band edges that are marked so", "program": "dft", "known_error": "In our tests on ten faces, ionisation energies were on average 0.4 eV off in HSE06 and 0.8 in r²SCAN, and up to 1.1 and 1.7 too low (MgO), and seven faces' affinities 0.3 and 0.4 eV off on average, and up to 0.9 and 1.2; the surface energy is untested."}, "notes": ["The band edges are the crystal's own, and leave out the face's states in the gap.", "The cut breaks 9.8 Ag–F (2.29 Å) bonds per nm², for the two new faces together.", "The slab is bare and stoichiometric. A learned potential (PET-OMat) chose its cut and starting positions, from which r²SCAN relaxed it, with its middle held. A reconstruction may have been missed.", "The remaining notes are on the crystal's structure and ground state.", "r²SCAN puts Cu's and Ag's filled d levels too high, so such a compound's gap is typically 1 to 2 eV too narrow, and can close."], "structure": {"cell": {"a": 3.992, "b": 12.579, "c": 10.176}, "sites": [["Ag", "8f", 0, 0.1298, 0.1046], ["Rh", "4c", 0, 0.838, 0.25], ["F", "4c", 0, 0.3182, 0.25], ["F", "8f", 0, 0.0522, 0.6137], ["F", "8f", 0, 0.2732, 0.6113]], "relaxed_in": "r²SCAN", "starting_structure": "a calculated one from the Alexandria database", "slab": {"atoms": 48, "thickness_A": 18.9, "surface_cell": {"a": 3.99, "b": 10.18, "gamma": 90.0}}}, "values": {"surface_energy_J_per_m2": 0.37, "ionisation_energy_eV": 6.98, "electron_affinity_eV": 6.12, "ionisation_energy_hse06_eV": 8.17, "electron_affinity_hse06_eV": 5.61, "gap_at_face_eV": 0.58, "filled_surface_states_above_valence_top_eV": 0.28, "tensile_surface_stress_averaged_over_directions_N_per_m": -0.3, "outer_atoms_move_out_from_slab_middle_A": {"F": -0.01}}, "ground_state": {"method": "r²SCAN", "program": "dft", "energy_above_hull_meV_per_atom": 61, "magnetic_order": "none"}, "run_times": {"this_property": ["The learned potential PET-OMat, first guess at the structure, which DFT may not use (16 atoms): 7 s on 4 vCPUs (Intel Xeon).", "The learned potential PET-OMat, screening and relaxations of candidate slabs, 3 runs (at most 128 atoms): from 4.0 min (1 face) to 14 min (15 faces) on 16 vCPUs (AMD EPYC), summing to 24 min.", "r²SCAN relaxation in a fixed cell, 5 runs (cell with vacuum): from 16 s (32 atoms, 18 k-points, 6 steps) to 54 s (48 atoms, 36 k-points, 6 steps) on 16 vCPUs, summing to 2.9 min.", "r²SCAN single point, 6 runs: from 12 s (16 atoms, 256 k-points) to 56 s (32 atoms, 24 k-points, cell with vacuum) on 16 vCPUs, summing to 2.6 min.", "r²SCAN single point, 4 runs: from 20 s (16 atoms, 144 k-points) to 23 s (32 atoms, 15 k-points, cell with vacuum) on 4 vCPUs (AMD EPYC), summing to 84 s.", "r²SCAN single point with band energies, 2 runs (48 atoms, cell with vacuum): 41 s (24 k-points, bands at 21 k-points) and 44 s (64 k-points, bands at 32 k-points) on 16 vCPUs (AMD EPYC).", "r²SCAN single point with band energies, 2 runs (16 atoms, bands at 1 k-point): 11 s (81 k-points) and 17 s (96 k-points) on 4 vCPUs (AMD EPYC).", "HSE06 single point with band energies (16 atoms, 81 k-points, bands at 3 k-points): 20 s on 16 vCPUs (AMD EPYC).", "HSE06 single point, 2 runs (32 atoms, cell with vacuum): 58 s (10 k-points) and 84 s (15 k-points) on 16 vCPUs.", "Together these used 9.2 vCPU-hours.", "These runs were for 3 cuts of its faces together."]}}